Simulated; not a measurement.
{"formula": "La3Ga5HfO14", "space_group": "P321", "property": "orbital make-up of the electronic states", "method": {"name": "r²SCAN, with Löwdin's projections of the states", "program": "our DFT code", "known_error": "In our tests on 61 crystals, our DFT code and VASP agreed within 0.05 eV on a centre and 1 point on a share nine times in ten, but another choice of orbitals often changes a share by 10 to 60% of itself, and typically moves a centre by 0.1 eV, or by 0.3 for an early metal's d and 0.7 for a metal's p."}, "notes": ["Our DFT code projects the states on free atoms' orbitals, made orthogonal by Löwdin's method, and our own script averages over energy, so counts and shares are approximate.", "A shell's centre is the mean energy of the middle 80% of its filled states, over all its element's atoms, and its marks are the means around their 10% and 90% points. Its count includes its share of the bonds, so a formally empty shell has one too.", "What a shell has below the lowest energy that is counted, as in the 2s bands of N, O and F, is left out, so its count can be short.", "Energies are from the valence-band top, and states are counted down to −12 eV, or −17 for Ga 4s. A shell may have gaps between its marks, so its centre is a mean and needn't be a level. Weight in a distant band can pull a mark far out, and the centre too.", "The shares of the highest filled and the lowest empty state are means over any states that are degenerate with them. Those within 0.3 eV can differ, since a flatter band nearby can outweigh that state.", "The d shell of La is wide enough to take in part of the neighbours' states, so its weight in the filled states can be too high.", "The f shell of La is empty in the free atom, so its count is mixed in from other states, and its weight in the filled states depends much on the projection.", "r²SCAN puts the empty f levels of La too low, so their share of the lowest empty states can be too high.", "These states are calculated without spin–orbit coupling, which would split Hf 5d.", "The remaining notes are on the crystal's structure and ground state.", "The gap in r²SCAN is typically 20 to 30% too narrow, by our tests."], "caution": "Some of these results are doubtful; see the notes after them.", "structure": {"cell": {"a": 8.297, "c": 5.16}, "sites": [["La", "3e", 0.4264, 0, 0], ["Ga", "2d", "1/3", "2/3", 0.469], ["Ga", "3f", 0.7536, 0, 0.5], ["Hf", "1a", 0, 0, 0], ["O", "2d", "1/3", "2/3", 0.8185], ["O", "6g", 0.0829, 0.2281, 0.7568], ["O", "6g", 0.1469, 0.6879, 0.3034]], "relaxed_in": "r²SCAN", "starting_structure": "a calculated one from the Materials Project"}, "values": {"filled_shells": {"La 5d": {"electrons_per_atom": 1.1, "centre_eV": -2.1, "lower_mark_eV": -4.2, "upper_mark_eV": -0.7}, "La 4f": {"electrons_per_atom": 0.2, "centre_eV": -1.29, "lower_mark_eV": -3.5, "upper_mark_eV": -0.3}, "Ga 4s": {"electrons_per_atom": 0.5, "centre_eV": -4.96, "lower_mark_eV": -6.8, "upper_mark_eV": -3.4}, "Ga 4p": {"electrons_per_atom": 0.8, "centre_eV": -2.87, "lower_mark_eV": -4.7, "upper_mark_eV": -1.4}, "Hf 5d": {"electrons_per_atom": 1.7, "centre_eV": -2.66, "lower_mark_eV": -4.5, "upper_mark_eV": -1.0}, "O 2p": {"electrons_per_atom": 4.9, "centre_eV": -1.66, "lower_mark_eV": -4.1, "upper_mark_eV": -0.3}}, "shares_within_0.3_eV_of_the_valence_band_top_percent": {"O 2p": 94, "La 5d": 1, "La 4f": 1, "Hf 5d": 1, "the rest": 3}, "shares_within_0.3_eV_of_the_conduction_band_bottom_percent": {"Ga 4s": 21, "O 2p": 10, "La 4f": 4, "Hf 5d": 4, "La 5d": 2, "Ga 4p": 1, "the rest": 58}, "shares_of_the_highest_filled_state_percent": {"O 2p": 96, "La 4f": 1, "La 5d": 1, "the rest": 2}, "shares_of_the_lowest_empty_state_percent": {"Ga 4s": 21, "O 2p": 8, "Hf 5d": 3, "La 4f": 2, "La 5d": 1, "the rest": 64}}, "ground_state": {"method": "r²SCAN", "program": "our DFT code", "energy_above_hull_meV_per_atom": 2, "magnetic_order": "none"}, "notes_on_the_results": {"notes": ["The rest of the states lies in shells that aren't named, such as most elements' outer s, or in no orbital, as between the atoms. At the conduction-band bottom it is so large that the named shells are a poor description. Most metals' empty p shells aren't projected on, so their neighbours' counts and shares take in part of that weight."]}, "run_times": {"this_property": ["Our DFT code, r²SCAN single point with density of states (23 atoms, 80 k-points, 704-point k-mesh for the density of states): 53 s on 16 vCPUs (AMD EPYC)."]}}